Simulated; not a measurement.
{"formula": "NiAuZn", "space_group": "I4mm", "property": "orbital make-up of the electronic states", "method": {"name": "r²SCAN, with Löwdin's projections of the states", "program": "our DFT code", "known_error": "In our tests on 61 crystals, our DFT code and VASP agreed within 0.05 eV on a centre and 1 point on a share nine times in ten, but another choice of orbitals often changes a share by 10 to 60% of itself, and typically moves a centre by 0.1 eV, or by 0.3 for an early metal's d and 0.7 for a metal's p."}, "notes": ["Our DFT code projects the states on free atoms' orbitals, made orthogonal by Löwdin's method, and our own script averages over energy, so counts and shares are approximate.", "A shell's centre is the mean energy of the middle 80% of its filled states, over all its element's atoms, and its marks are the means around their 10% and 90% points. Its count includes its share of the bonds, so a formally empty shell has one too.", "In our tests against measurement (in arXiv:1505.05245 and arXiv:2007.11150), r²SCAN put the d states of Zn and Cd 1.6 to 3.2 eV too high.", "Energies are from the Fermi level, and states are counted down to −12 eV, or −17 for Zn 3d. A shell may have gaps between its marks, so its centre is a mean and needn't be a level. Weight in a distant band can pull a mark far out, and the centre too.", "Densities of states are of both spins, and are converged to about 5%, except beside narrow peaks and in dips. Those at the Fermi level are averaged over about 0.1 eV, so beside a steep edge they take in its tail.", "These states are calculated without spin–orbit coupling, which would split Au 5d."], "caution": "Some of these results are doubtful; see the notes after them.", "structure": {"cell": {"a": 2.819, "c": 10.35}, "sites": [["Ni", "2a", 0, 0, 0], ["Au", "2a", 0, 0, 0.3249], ["Zn", "2a", 0, 0, 0.6403]], "relaxed_in": "r²SCAN", "starting_structure": "a calculated one from the Alexandria database"}, "values": {"filled_shells": {"Ni 3d": {"electrons_per_atom": 9.0, "centre_eV": -1.43, "lower_mark_eV": -3.2, "upper_mark_eV": -0.7}, "Au 5d": {"electrons_per_atom": 9.7, "centre_eV": -4.98, "lower_mark_eV": -6.9, "upper_mark_eV": -2.8}, "Zn 3d": {"electrons_per_atom": 10.0, "centre_eV": -7.56, "lower_mark_eV": -8.0, "upper_mark_eV": -6.6}}, "states_at_the_fermi_level_per_eV_per_atom": 0.37, "mean_states_per_eV_per_atom_in_ranges_from_the_fermi_level": {"−1.5 to 0 eV": 1.28, "−0.3 to 0 eV": 0.39, "0 to 0.3 eV": 0.41, "0 to 1.5 eV": 0.33}, "shares_at_the_fermi_level_percent": {"Ni 3d": 50, "Au 5d": 8, "Zn 3d": 1, "the rest": 42}, "states_at_the_fermi_level_per_eV_per_atom_of_its_element": {"Ni 3d": 0.55, "Au 5d": 0.087, "Zn 3d": 0.009}}, "ground_state": {"method": "r²SCAN", "program": "our DFT code", "energy_above_hull_meV_per_atom": 65, "magnetic_order": "none"}, "notes_on_the_results": {"notes": ["Within 1.5 eV of the Fermi level the density of states, per eV and atom and averaged over about 0.1 eV, is highest (2.93) at −1.00 eV. It stays above half of that from −1.23 to −0.73 eV. Within 1.5 eV of the Fermi level it is lowest (0.26) at the upper end of that range.", "The rest of the states lies in shells that aren't named, such as most elements' outer s, or in no orbital, as between the atoms. At the Fermi level it is so large that the named shells are a poor description. Most metals' empty p shells aren't projected on, so their neighbours' counts and shares take in part of that weight."]}, "run_times": {"this_property": ["Our DFT code, r²SCAN single point with density of states (3 atoms, 13×13×13 k-mesh, 24×24×24 k-mesh for the density of states): 63 s on 4 vCPUs (Intel Xeon)."]}}